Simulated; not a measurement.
{"formula": "YCo2As2", "space_group": "P4/nmm", "property": "magnetic ground state among collinear orders", "method": {"name": "r²SCAN", "program": "our DFT code", "known_error": "On metals of V to Ni other than oxides and halides in our tests, it told rightly whether a magnet has a net moment or is an antiferromagnet in 82 of 96, made strong magnets' net moments 14% too large on average, and gave moments to 13 of 22 that have no magnetic order. Its competing phases and elements may have used any of our builds. Put on one zero, their energies agreed within 0.13 meV per atom in nine of ten, but about one magnetic run in fifty ended in another state."}, "notes": ["The moments are spins alone, and a site's is that within a sphere whose radius is about 0.4 of its atom's shortest bond.", "A label such as Co1 counts that element's sites, in the structure's order.", "Moments that are too large can reverse the polarisation's sign, as they do in iron.", "r²SCAN puts the magnetic metals Cr, Fe and Co too low in energy beside many of their compounds, so one that has been made can seem unstable, most of all where that element is among its competing phases.", "In our tests r²SCAN made most magnetic metals' net moments too large, a few by over half. A weak moment can be several times too large, and even a large one may not be real."], "caution": "Some of these results are doubtful; see the notes after them.", "structure": {"origin_choice": 2, "cell": {"a": 4.093, "c": 9.243}, "sites": [["Y", "2c", 0.25, 0.25, 0.2519], ["Co", "2a", 0.75, 0.25, 0], ["Co", "2c", 0.25, 0.25, 0.6144], ["As", "2b", 0.75, 0.25, 0.5], ["As", "2c", 0.25, 0.25, 0.8667]], "relaxed_in": "r²SCAN", "starting_structure": "a calculated one from the Alexandria database"}, "values": {"magnetic_order": "ferromagnetic", "kind_of_order_is_decided_in_this_method": false, "net_moment_μB_per_formula_unit": 0.83, "magnetisation_T": 0.12, "site_moments_μB": {"Co1": 0.95, "Co2": -0.06}, "spin_polarisation_at_fermi_level_percent": -6, "list_of_orders": [{"order": "spins opposed in none of the Co1–Co1 pairs at 2.89 Å, none at 4.09 Å and all at 9.24 Å", "energy_meV_per_magnetic_atom": -1.6}, {"order": "parallel spins", "energy_meV_per_magnetic_atom": 0}, {"order": "spins opposed in half of the Co1–Co1 pairs at 2.89 Å, all at 4.09 Å and all at 9.24 Å", "energy_meV_per_magnetic_atom": 24}, {"order": "spins opposed in half of the Co1–Co1 pairs at 2.89 Å, all at 4.09 Å and none at 9.24 Å", "energy_meV_per_magnetic_atom": 30}, {"order": "spins opposed in all of the Co1–Co1 pairs at 2.89 Å, none at 4.09 Å and all at 9.24 Å", "energy_meV_per_magnetic_atom": 107}]}, "ground_state": {"method": "r²SCAN", "program": "our DFT code", "energy_above_hull_meV_per_atom": 116}, "repeats": [{"of": "relaxation and ground state", "report": ["VASP relaxed YCo₂As₂ again in r²SCAN, from our DFT code's structure but with its own starting spins, with VASP's own PAW files and energies of the elements. Our DFT code's values are in brackets.", "It has space group P4/nmm, with a = 4.089 Å (4.093 Å), c = 9.251 Å (9.243 Å), and no atom shifted by more than 0.005 Å within the cell.", "Formation energy: −0.697 eV per atom (−0.693).", "Volume: 15.47 Å³ per atom (15.48).", "Gap: 0.00 eV (0.00).", "Net moment: 0.81 μB per formula unit (0.83).", "Largest site moment: 0.95 μB (0.95).", "Magnetism: undecided, since the lowest states are too close to rank with confidence. One has opposed spins and no net moment, and the results here are for another, which is ferromagnetic, with a net moment of 0.81 μB per formula unit (μ₀M = 0.122 T). The moments within atomic spheres, whose radii are about 0.4 of each atom's shortest bond and so grow with it, are Co1 0.95, Co2 −0.06 μB.", "This is the lowest state found from ten collinear starts. On the structure relaxed from parallel spins, rougher runs with fewer k-points give the states these energies in meV per magnetic atom, by the share of Co1–Co1 pairs that are opposed: parallel, 0; none at 2.89 Å, none at 4.09 Å and all at 9.26 Å, +2.0; half at 2.89 Å, all at 4.09 Å and all at 9.26 Å, +28; half at 2.89 Å, all at 4.09 Å and none at 9.26 Å, +30; all at 2.89 Å, none at 4.09 Å and all at 9.26 Å, +114. With the full k-points, and relaxed only where that promised a gain, the best other state lies 0.6 meV per magnetic atom higher. The list leaves out further states, from +35 up. The atoms that count as magnetic here are half of the Co."], "run_times": {"this_calculation": ["VASP, r²SCAN single point, 7 runs (light settings): from 3.3 min (10 atoms, 32 k-points, spin-polarised) to 37 min (20 atoms, 72 k-points, spin-polarised) on 4 vCPUs (AMD EPYC), summing to 2.0 h.", "VASP, r²SCAN single point, 10 runs (spin-polarised): from 7.1 min (10 atoms, 294 k-points) to 96 min (40 atoms, 48 k-points, light settings) on 16 vCPUs, summing to 4.6 h.", "The learned potential PET-OMat, finite-difference Hessian to precondition DFT's relaxation, 6 runs: from 7 s (10 atoms) to 12 s (20 atoms) on 4 vCPUs, summing to 52 s.", "VASP, r²SCAN relaxation, 3 runs (10 atoms, spin-polarised): from 27 min (400 k-points, 4 steps) to 32 min (128 k-points, 3 steps) on 16 vCPUs (AMD EPYC), summing to 86 min.", "VASP, r²SCAN relaxation, 2 runs (20 atoms, spin-polarised): 24 min (75 k-points, 4 steps) and 1.9 h (200 k-points, 10 steps) on 32 vCPUs (Intel Xeon).", "VASP, r²SCAN relaxation, unconverged (20 atoms, 200 k-points, spin-polarised, 26 steps): 4.9 h on 32 vCPUs (Intel Xeon).", "VASP, r²SCAN single point with band energies (10 atoms, 400 k-points, bands at 91 k-points, spin-polarised): 16 min on 16 vCPUs (Intel Xeon).", "Together these used 340 vCPU-hours."]}}], "notes_on_the_results": {"notes": ["By their coarse meshes of k-points, the list's energies can be several meV off.", "The polarisation is averaged over about 0.1 eV, and is negative since it favours the minority spin.", "Another structure of this formula, one built by analogy with a form of CeCo₂As₂, in space group I4/mmm, lies 13 meV per atom below the crystal.", "The magnetic order is undecided, since the lowest states are too close to rank with confidence. One of them has opposed spins and no net moment, and the values are for another.", "This is the lowest state found from ten collinear starts. The list's distances and energies, per magnetic atom, are from rougher runs with fewer k-points, on the structure relaxed from parallel spins. With the full k-points, and relaxed only where that promised a gain, the best other state lies 2.9 meV per magnetic atom higher. The list leaves out further states, from +36 up. The atoms that count as magnetic here are half of the Co."]}}